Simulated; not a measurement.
{"formula": "K4PaPu3S8", "space_group": "R-3m", "property": "relaxed structure and formation energy", "method": {"name": "r²SCAN+rVV10", "program": "dft", "known_error": "On compounds of Pa to Cm in our tests, with or without rVV10, it missed over 50 measured formation enthalpies by 0.07 to 0.08 eV per atom and 147 volumes by 2.2% on average."}, "notes": ["A learned potential took the relaxation's first steps, and DFT finished it. No distortion of lower symmetry was looked for, except any that an order of spins or orbitals brings, so the crystal may be unstable against one.", "The values with spin–orbit coupling rest on a further run, with no atom moved and the spins started along c. All the others leave it out. With Pa to Cm we haven't tested the coupling's effect on the formation energy against measurement, and it can differ much between functionals and between programs.", "The hull is built from a list of measured and predicted phases of these elements, in the same method. Most of those were relaxed by a learned potential and then loosely by DFT, which in a few left the potential's cell as it was.", "In our tests the cohesive energies of Th to Cm missed by up to 1 eV per atom.", "The density takes Pu's mass number as 244.", "The states at the Fermi level are averaged over about 0.1 eV.", "A label such as K1 counts that element's sites, in the structure's order.", "Our list of phases has no other structure of this formula, so none was compared.", "Few compounds of Pa have been made, so a missing competing phase is likelier than usual.", "A partly filled 5f shell has several states in r²SCAN, and a calculation can end in one that is up to 0.1 eV per atom above the lowest, with another gap and another ranking of the magnetic orders.", "The moments on protactinium and plutonium are the spins alone, without the orbital moment, which opposes the spin and is usually as large or larger. The real moments on protactinium and plutonium, and their order, may be quite different, or they may vanish. With five 5f electrons plutonium's real moment is about 1 μB at most, and with six it is zero, so a larger spin here doesn't mean a larger real moment.", "Protactinium and plutonium have no stable isotopes, so this crystal is radioactive.", "r²SCAN+rVV10 can give a metal moments that are too large, or that the real one lacks, and can choose the wrong order."], "caution": "Some of these results are doubtful; see the notes after them.", "values": {"formation_energy_eV_per_atom": -1.932, "energy_above_hull_meV_per_atom": 2, "cohesive_energy_eV_per_atom": 4.82, "band_gap_eV": 0.0, "states_at_fermi_level_per_eV_per_atom": 0.64, "unenhanced_sommerfeld_coefficient_mJ_per_K2_per_mol_of_atoms": 1.51, "density_g_per_cm3": 5.32, "volume_Å3_per_atom": 26.86, "magnetic_order": "ferromagnetic", "kind_of_order_is_decided_in_this_method": false, "net_moment_μB_per_formula_unit": 17.0, "formation_energy_with_spin_orbit_eV_per_atom": -1.911, "band_gap_with_spin_orbit_eV": 0.0, "states_at_fermi_level_with_spin_orbit_per_eV_per_atom": 0.66, "dimensions_of_bonding": 3, "is_polar": false, "nearest_neighbours_Å": {"Pa–S": 2.77, "Pu–S": 2.83, "K–S": 3.18}, "neighbours": {"K1": "6 S at 3.25 Å [KS₆ octahedron, angles 82 to 98°]", "K2": "6 S (4 at 3.18 and 2 at 3.19 Å) [KS₆ octahedron, angles 79 to 101°]", "Pa": "6 S at 2.77 Å [PaS₆ octahedron, angles 86 to 94°]", "Pu": "6 S (2 at 2.83 and 4 at 2.85 Å) [PuS₆ octahedron, angles 83 to 97°]", "S1": "3 Pu at 2.83 Å and 3 K at 3.19 Å", "S2": "1 Pa at 2.77 Å, 2 Pu at 2.85 Å and 3 K (2 at 3.18 and 1 at 3.25 Å)"}, "lowest_mixture_of_other_formulas": [{"formula": "KPuS2", "space_group": "R-3m", "share_of_atoms": 0.5, "formation_energy_eV_per_atom": -1.972, "structure_is_by_analogy": true}, {"formula": "K2PaS3", "space_group": "C2/m", "share_of_atoms": 0.375, "formation_energy_eV_per_atom": -1.804, "structure_is_from": "Alexandria"}, {"formula": "PuS", "space_group": "R-3m", "share_of_atoms": 0.125, "formation_energy_eV_per_atom": -2.178, "structure_is_from": "the Materials Project"}], "energy_above_that_mixture_meV_per_atom": 2}, "structure": {"cell": {"a": 8.28, "c": 21.713}, "sites": [["K", "3a", 0, 0, 0], ["K", "9e", 0.5, 0, 0], ["Pa", "3b", 0, 0, 0.5], ["Pu", "9d", 0.5, 0, 0.5], ["S", "6c", 0, 0, 0.2361], ["S", "18h", 0.1623, 0.8377, 0.5688]], "relaxed_in": "r²SCAN+rVV10", "before_relaxation": {"source": "a calculated one from the Alexandria database", "space_group": "R-3m", "cell": {"a": 8.218, "c": 22.053}, "sites": [["K", "3a", 0, 0, 0], ["K", "9e", 0.5, 0, 0], ["Pa", "3b", 0, 0, 0.5], ["Pu", "9d", 0.5, 0, 0.5], ["S", "6c", 0, 0, 0.2335], ["S", "18h", 0.1619, 0.8381, 0.5671]]}}, "notes_on_the_results": {"notes": ["Through its 6 S, Pa shares edges with 6 Pu. Through its 6 S, Pu shares edges with 2 Pa and 4 Pu. That count leaves out K.", "The formation energy is relative to bcc K, tetragonal Pa, distorted δ-Pu (not its usual form, antiferromagnetic in r²SCAN+rVV10, unlike the real metal) and orthorhombic S₈.", "The magnetic order is undecided, since the lowest states are too close to rank with confidence.", "Any gap is under 0.05 eV. Its Fermi level lies less than 0.1 eV above a gap of about 0.3 eV, with 1 electron between them for every 16 atoms. r²SCAN puts the filled 5f levels of protactinium and plutonium too high and the empty ones too low, which can close a gap, and then makes its magnetic order unreliable."]}, "run_times": {"relaxation_and_ground_state": ["The learned potential PET-OMat, first guess at the structure, which DFT may not use (16 atoms): 9 s on 4 vCPUs (Intel Xeon).", "r²SCAN+rVV10 single point (16 atoms, 3×3×3 k-mesh, spin-polarised): 2.1 min on 4 vCPUs (AMD EPYC).", "r²SCAN+rVV10 single point, 20 runs (spin-polarised): from 30 s (16 atoms, 98 k-points, light settings) to 20 min (64 atoms, 25 k-points, light settings) on 16 vCPUs (AMD EPYC), summing to 78 min.", "r²SCAN+rVV10 relaxation (16 atoms, 100 k-points, spin-polarised, 7 steps): 3.9 min on 16 vCPUs (AMD EPYC).", "r²SCAN+rVV10 single point with band energies, 2 runs (16 atoms, 8×8×8 k-mesh, spin-polarised): 2.3 min (bands at 65 k-points) and 2.4 min (bands at 3 k-points) on 16 vCPUs (AMD EPYC).", "r²SCAN+rVV10 single point with density of states (16 atoms, 4×4×4 k-mesh, 8×8×8 k-mesh for the density of states, spin-polarised): 3.5 min on 16 vCPUs (AMD EPYC).", "r²SCAN+rVV10+SOC single point with density of states (16 atoms, 4×4×4 k-mesh, 8×8×8 k-mesh for the density of states): 18 min on 16 vCPUs (AMD EPYC).", "Together these used 29 vCPU-hours."]}}